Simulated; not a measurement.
{"formula": "MgCd3Te4", "space_group": "I-42m", "property": "band gap under pressure", "method": {"name": "r²SCAN+rVV10, from cells of slightly less and more volume with the shape and atoms relaxed, at 0 K", "program": "dft", "known_error": "In our tests of r²SCAN on nine mostly stiff crystals without moments, the gap's dE/d ln V was on average 1.0 eV from the measured one and its dE/dP 7 meV per GPa, though a soft crystal's error per GPa can be many times that."}, "notes": ["The slopes leave out spin–orbit coupling, which can change them.", "The remaining notes are on the crystal's structure and ground state.", "The gap in r²SCAN+rVV10 is typically 20 to 30% too narrow, by our tests.", "With spin–orbit coupling a gap in r²SCAN+rVV10 is usually too narrow, so it needn't be nearer the real one than the gap without."], "values": {"gap_slope_with_pressure_meV_per_GPa": 86.1, "gap_slope_with_log_volume_eV": -3.58, "least_direct_gap_slope_with_log_volume_eV": -3.58, "hydrostatic_bulk_modulus_GPa": 41.6}, "structure": {"cell": {"a": 6.497, "c": 12.993}, "sites": [["Mg", "2a", 0, 0, 0], ["Cd", "2b", 0, 0, 0.5], ["Cd", "4d", 0, 0.5, 0.25], ["Te", "8i", 0.2472, 0.2472, 0.1237]], "relaxed_in": "r²SCAN+rVV10", "starting_structure": "a calculated one from the Alexandria database"}, "ground_state": {"method": "r²SCAN+rVV10", "program": "dft", "energy_above_hull_meV_per_atom": 2, "band_gap_eV": 1.64, "band_gap_with_spin_orbit_eV": 1.38, "magnetic_order": "none"}, "notes_on_the_results": {"notes": ["With 2% less and more volume (steps of 0.02 in ln V), and the shape and atoms relaxed, the pressure changes by +0.87 and −0.79 GPa, which is a bulk modulus of 41.6 GPa. Each 1% of volume changes a by 0.34% and c by 0.33%.", "The r²SCAN+rVV10 gap changes by +72 meV when squeezed and by −71 meV when stretched, so dE/d ln V is −3.58 eV and dE/dP is 86.1 meV per GPa.", "The gap stays direct, so the least direct gap has nearly the same slope."]}, "run_times": {"this_property": ["r²SCAN+rVV10 relaxation in a fixed cell, 5 runs (8 atoms, 147 k-points): from 6 s (1 step) to 12 s (3 steps) on 16 vCPUs (AMD EPYC), summing to 44 s.", "r²SCAN+rVV10 single point with band energies, 3 runs (8 atoms, 32 k-points, bands at 31 k-points): 13 to 16 s each on 4 vCPUs (AMD EPYC), summing to 42 s.", "Together these used 15 vCPU-minutes."]}}